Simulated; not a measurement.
{"material": "amorphous SiO₂/largely crystalline HfO₂ with an oxide layer of 75% B and 25% Pm", "family": "dipole layers between amorphous silica and largely crystalline hafnia", "design": {"dopant": "B", "codopant": "Pm", "share": 25}, "added_cations_1e14_per_cm2": {"B": 5.44, "Pm": 1.81}, "method": "Learned potentials made this structure. NEP89 quenched the two films, and PET-MAD relaxed them, and then, with every mass set to 25 u, melted the middle of the stack at 5000 K, held it at 3200 K for 4.5 ps, cooled it to 1400 K in 9 ps and then to 100 K, and relaxed it. r²SCAN in our DFT code at 500 eV (PAW, Γ point, dipole correction) then relaxed it for up to 12 steps, towards 0.12 eV/Å. Atoms tagged 0 stayed where the potentials put them, and those tagged 2 moved as one body. The undoped stacks' and crystalline oxides' values were calculated beforehand in our DFT code, with the same PAW files. A threshold shift is the vacuum step of a blank, which is the same stack with a layer of HfO₂, less this stack's. The learned potential is poor for open 4f shells, so it melted La in place of Pm, and only the DFT relaxation tells the two apart. There Pm is trivalent, with its 4f electrons held in the core, so their levels are left out of the gap.", "check_against_measurements": "This method missed its check: for six elements, differences between mean shifts were 0.32 V off, where 0.25 was allowed and predicting no change gives 0.44. That supports a large change's direction, and not its size. The other quantities are unchecked. No measured shift was compared for B. No measured shift was compared for Pm.", "limits": "There is no silicon channel, gate metal or fixed charge, and the layer was put at the interface by hand. The potentials have no explicit long-range electrostatics. PET-MAD's energies favour large dipoles more than r²SCAN's do, so it probably exaggerates differences between layers. The slab's free faces can set its gap. The melt's height is fixed by an assumed volume for each oxide, which the added thickness mostly repeats.", "note": "This is one small glass. Its step scatters from glass to glass by 0.6 to 1.2 V, depending on the layer, so only the mean of many is a prediction. A state's shares are as our DFT code divides it among the atoms, and another division would give other shares.", "caution": "Some of these results are doubtful; see the notes after them.", "zero_of_the_shifts": "The blank only adds HfO₂ to HfO₂, which should shift nothing, yet its vacuum step lies 0.26 ± 0.05 V from that of the stack with no layer, for an unknown cause. So the zero of these shifts is unsure by about that much, and those from the blank were mostly more negative than the measured ones.", "threshold_shift_of_all_cells_V": {"mean": -0.311, "standard_error": 0.077, "cells": 128, "mean_from_the_stack_with_no_layer": -0.047}, "r2SCAN": {"vacuum_step_hafnia_less_silica_eV": -1.947, "slab_gap_eV": 4.185, "highest_filled_state_shares": {"O": 0.96, "Si": 0.03, "Hf": 0.0, "B": 0.01, "Pm": 0.0}, "lowest_empty_state_shares": {"O": 0.38, "Si": 0.0, "Hf": 0.58, "B": 0.0, "Pm": 0.04}, "threshold_shift_V": 0.307, "largest_force_left_eV_per_angstrom": 0.132, "dopants": {"B": {"effective_coordination_number": 2.97, "oxygen_bond_angstrom": 1.371, "share_of_its_oxygens_on_Si": 0.71, "share_of_its_oxygens_on_Hf": 0.24}, "Pm": {"effective_coordination_number": 4.81, "oxygen_bond_angstrom": 2.324, "share_of_its_oxygens_on_Si": 0.3, "share_of_its_oxygens_on_Hf": 0.7}}, "Si_O_Si_bridges": 39, "oxygens_on_one_Si": 18, "O_O_bonds": 0}, "HSE06_on_that_structure": {"vacuum_step_hafnia_less_silica_eV": -2.115, "slab_gap_eV": 5.328}, "structure_from_the_learned_potentials": {"cell_angstrom": [10.5, 10.5, 29.0], "elements": "O O Si O Si O Si O O O O Si O Si O O Si O O O O O O Si O O O O Si O O O Si Si Si O O Si O O Si O Si O O Si Si O O Si O Si Si O Si Si O O O O O O O O O O O Si O O Si Si O O Hf Hf O O O Hf Hf O O O O Hf Hf O Hf O Hf Hf O O O O O O O Hf Hf O O O O O O O O O Hf Hf O O O Hf Hf O O Hf O Hf O O O O Hf O Hf Hf O Hf Hf O O O O O Hf O Hf O O O B O O O B Pm O O Pm O B B O O O B O O O B", "tags": "00001100111011010101000000110000100001011011001110101111010001100100101011122122111212212221211121221111211112211212122221222111222112221212122111111111111111111111", "positions_angstrom": [[2.664, 7.051, 7.646], [5.564, 3.476, 8.118], [6.219, 0.589, 7.148], [2.446, 10.055, 9.058], [1.218, 7.168, 16.051], [7.677, 10.041, 10.229], [6.163, 3.412, 6.617], [1.375, 8.033, 5.614], [6.012, 8.433, 11.399], [7.375, 9.956, 12.901], [9.891, 10.244, 13.038], [8.824, 4.387, 7.435], [7.006, 6.389, 10.37], [5.098, 2.418, 11.528], [7.292, 1.156, 8.26], [1.395, 8.553, 16.816], [5.41, 6.345, 6.124], [0.641, 8.254, 10.419], [6.736, 7.254, 5.815], [0.358, 0.149, 10.431], [0.376, 8.959, 7.865], [8.032, 5.595, 8.115], [9.531, 3.603, 8.676], [0.558, 3.048, 8.698], [3.46, 4.846, 8.696], [6.916, 9.828, 6.413], [5.614, 3.079, 12.972], [6.019, 1.51, 10.592], [0.179, 8.973, 6.267], [4.008, 6.889, 5.43], [3.392, 2.081, 8.718], [5.607, 4.732, 5.8], [0.874, 3.354, 11.677], [7.649, 8.38, 6.605], [3.836, 6.4, 8.574], [9.908, 4.815, 6.295], [5.872, 1.86, 6.151], [0.547, 0.318, 12.062], [5.21, 6.528, 7.722], [4.104, 7.064, 10.008], [8.549, 3.236, 11.586], [7.77, 8.082, 8.216], [4.572, 7.69, 11.434], [8.88, 8.238, 11.48], [9.162, 8.438, 5.968], [3.307, 0.58, 8.096], [8.005, 6.768, 9.151], [0.618, 1.905, 12.382], [9.915, 4.087, 11.6], [0.934, 4.253, 6.189], [1.84, 4.188, 12.617], [4.21, 3.451, 8.982], [7.406, 1.074, 9.877], [8.342, 2.706, 13.097], [0.944, 9.494, 9.369], [7.468, 9.104, 11.524], [0.987, 2.714, 5.568], [4.433, 3.518, 10.591], [1.383, 4.032, 7.719], [1.86, 5.415, 5.556], [4.829, 0.07, 7.844], [1.269, 3.082, 10.129], [8.564, 1.963, 10.578], [2.594, 0.757, 6.641], [7.766, 3.491, 6.636], [8.502, 1.105, 14.8], [0.278, 0.039, 5.76], [2.464, 6.873, 6.026], [1.864, 10.172, 12.713], [0.528, 1.597, 7.949], [8.574, 10.189, 13.972], [1.073, 1.298, 6.419], [7.364, 4.178, 11.039], [9.509, 6.793, 9.743], [0.844, 9.01, 18.685], [2.389, 8.779, 23.15], [0.919, 8.782, 21.756], [2.588, 2.83, 16.473], [8.889, 8.79, 21.549], [2.391, 1.777, 23.149], [8.377, 8.876, 19.439], [6.877, 6.635, 15.681], [10.076, 3.467, 19.949], [1.243, 0.03, 23.57], [4.745, 1.788, 14.864], [2.39, 5.275, 23.147], [10.307, 3.528, 22.034], [2.38, 10.408, 18.854], [7.644, 5.281, 23.134], [3.688, 7.028, 23.519], [5.053, 7.03, 22.044], [6.003, 1.644, 19.316], [3.687, 0.028, 23.524], [9.447, 8.902, 17.754], [4.05, 4.577, 14.816], [2.164, 7.669, 19.306], [8.89, 1.78, 21.552], [7.632, 0.304, 19.366], [0.922, 5.278, 21.751], [5.051, 0.029, 22.046], [4.078, 5.021, 19.448], [5.293, 3.53, 19.944], [5.015, 0.023, 19.94], [4.757, 5.214, 17.587], [3.636, 8.783, 21.563], [4.533, 6.619, 12.659], [10.038, 7.468, 19.788], [0.386, 1.8, 18.051], [7.03, 5.79, 12.728], [6.165, 8.78, 21.75], [5.054, 3.528, 22.043], [4.641, 3.22, 16.205], [7.764, 2.6, 18.277], [6.167, 1.778, 21.757], [8.94, 5.492, 17.417], [10.308, 7.03, 22.032], [3.793, 8.88, 19.389], [8.94, 7.033, 23.502], [6.497, 0.027, 23.568], [7.642, 8.781, 23.135], [8.893, 5.281, 21.548], [5.514, 7.082, 17.201], [1.243, 3.53, 23.57], [8.938, 0.032, 23.512], [3.639, 1.776, 21.563], [4.645, 1.96, 17.897], [2.334, 2.0, 18.25], [2.476, 3.842, 19.138], [7.645, 1.778, 23.139], [10.305, 0.032, 22.036], [3.687, 3.525, 23.519], [5.585, 5.769, 14.119], [9.364, 1.715, 19.336], [6.167, 5.281, 21.749], [6.498, 3.533, 23.564], [1.246, 7.027, 23.565], [7.215, 7.761, 18.147], [8.938, 3.531, 23.505], [8.593, 7.566, 16.35], [3.639, 5.275, 21.563], [8.19, 3.85, 16.719], [0.921, 1.78, 21.754], [6.499, 7.031, 23.563], [6.503, 3.962, 15.802], [9.855, 7.783, 10.597], [4.557, 7.266, 15.28], [10.238, 6.924, 15.446], [8.454, 9.043, 15.083], [7.136, 5.487, 11.415], [0.36, 5.408, 18.946], [1.51, 5.806, 16.914], [4.536, 8.685, 17.609], [1.695, 4.397, 14.814], [2.243, 7.032, 14.76], [8.762, 2.363, 14.33], [3.428, 7.777, 14.665], [3.43, 8.964, 14.033], [4.798, 6.965, 19.782], [4.182, 1.426, 12.502], [4.818, 2.054, 13.567], [9.361, 3.266, 15.209], [3.454, 8.839, 11.669], [10.131, 10.345, 19.881], [2.909, 9.339, 12.798]]}, "structure_after_r2SCAN": {"cell_angstrom": [10.5, 10.5, 29.0], "elements": "O O Si O Si O Si O O O O Si O Si O O Si O O O O O O Si O O O O Si O O O Si Si Si O O Si O O Si O Si O O Si Si O O Si O Si Si O Si Si O O O O O O O O O O O Si O O Si Si O O Hf Hf O O O Hf Hf O O O O Hf Hf O Hf O Hf Hf O O O O O O O Hf Hf O O O O O O O O O Hf Hf O O O Hf Hf O O Hf O Hf O O O O Hf O Hf Hf O Hf Hf O O O O O Hf O Hf O O O B O O O B Pm O O Pm O B B O O O B O O O B", "tags": "00001100111011010101000000110000100001011011001110101111010001100100101011122122111212212221211121221111211112211212122221222111222112221212122111111111111111111111", "positions_angstrom": [[2.664, 7.051, 7.646], [5.564, 3.476, 8.118], [6.219, 0.589, 7.148], [2.446, 10.055, 9.058], [1.425, 7.65, 15.876], [7.792, 10.028, 10.151], [6.163, 3.412, 6.617], [1.375, 8.033, 5.614], [6.036, 8.535, 11.364], [7.384, 10.193, 12.756], [9.908, 10.339, 13.024], [8.824, 4.387, 7.435], [6.966, 6.435, 10.339], [5.065, 2.275, 11.434], [7.292, 1.156, 8.26], [1.543, 9.073, 16.57], [5.41, 6.345, 6.124], [0.612, 8.29, 10.42], [6.736, 7.254, 5.815], [0.366, 0.191, 10.414], [0.376, 8.959, 7.865], [8.032, 5.595, 8.115], [9.531, 3.603, 8.676], [0.558, 3.048, 8.698], [3.46, 4.846, 8.696], [6.916, 9.828, 6.413], [5.63, 2.808, 12.891], [5.977, 1.372, 10.5], [0.179, 8.973, 6.267], [4.008, 6.889, 5.43], [3.392, 2.081, 8.718], [5.607, 4.732, 5.8], [0.831, 3.427, 11.654], [7.649, 8.38, 6.605], [3.836, 6.4, 8.574], [9.908, 4.815, 6.295], [5.872, 1.86, 6.151], [0.567, 0.392, 12.04], [5.21, 6.528, 7.722], [4.117, 7.094, 9.986], [8.502, 3.292, 11.546], [7.77, 8.082, 8.216], [4.592, 7.787, 11.372], [8.875, 8.263, 11.535], [9.162, 8.438, 5.968], [3.307, 0.58, 8.096], [7.998, 6.775, 9.139], [0.624, 1.977, 12.354], [9.868, 4.132, 11.507], [0.934, 4.253, 6.189], [1.738, 4.329, 12.585], [4.21, 3.451, 8.982], [7.424, 1.05, 9.853], [8.313, 2.858, 13.077], [0.935, 9.514, 9.364], [7.502, 9.179, 11.486], [0.987, 2.714, 5.568], [4.459, 3.476, 10.585], [1.383, 4.032, 7.719], [1.86, 5.415, 5.556], [4.829, 0.07, 7.844], [1.276, 3.116, 10.124], [8.51, 1.986, 10.59], [2.594, 0.757, 6.641], [7.766, 3.491, 6.636], [8.51, 1.265, 14.768], [0.278, 0.039, 5.76], [2.464, 6.873, 6.026], [1.872, 10.222, 12.696], [0.528, 1.597, 7.949], [8.546, 10.385, 13.874], [1.073, 1.298, 6.419], [7.306, 4.219, 10.994], [9.478, 6.812, 9.783], [0.906, 9.496, 18.422], [2.416, 9.324, 22.781], [0.946, 9.327, 21.388], [2.515, 3.293, 16.179], [8.917, 9.335, 21.18], [2.418, 2.322, 22.781], [8.445, 9.454, 19.11], [7.139, 6.558, 15.77], [10.103, 3.988, 19.592], [1.271, 0.575, 23.202], [4.533, 1.705, 14.741], [2.417, 5.82, 22.779], [10.334, 4.073, 21.666], [2.414, 10.917, 18.583], [7.671, 5.826, 22.765], [3.715, 7.573, 23.151], [5.08, 7.574, 21.675], [6.015, 2.206, 18.987], [3.714, 0.573, 23.156], [9.548, 9.36, 17.439], [4.014, 4.815, 14.526], [2.249, 8.172, 19.035], [8.917, 2.324, 21.183], [7.657, 0.854, 18.961], [0.949, 5.823, 21.382], [5.078, 0.574, 21.678], [4.02, 5.526, 19.061], [5.252, 4.068, 19.594], [5.074, 0.538, 19.592], [4.84, 5.64, 17.288], [3.663, 9.328, 21.195], [4.559, 6.756, 12.619], [10.121, 7.977, 19.479], [0.374, 2.252, 17.713], [7.071, 5.85, 12.686], [6.192, 9.325, 21.382], [5.081, 4.073, 21.675], [4.571, 3.34, 15.795], [7.666, 3.253, 18.0], [6.195, 2.322, 21.389], [9.216, 5.929, 17.214], [10.336, 7.574, 21.664], [3.855, 9.433, 19.011], [8.968, 7.578, 23.133], [6.524, 0.572, 23.2], [7.67, 9.326, 22.767], [8.92, 5.826, 21.18], [5.631, 7.513, 17.12], [1.27, 4.074, 23.202], [8.966, 0.577, 23.144], [3.667, 2.321, 21.195], [4.579, 2.412, 17.633], [2.295, 2.496, 17.973], [2.411, 4.336, 18.848], [7.672, 2.323, 22.771], [10.332, 0.577, 21.668], [3.715, 4.07, 23.151], [5.676, 5.922, 14.087], [9.342, 2.28, 18.942], [6.195, 5.826, 21.381], [6.525, 4.078, 23.196], [1.273, 7.572, 23.196], [7.355, 8.202, 17.935], [8.965, 4.076, 23.136], [8.791, 7.849, 16.217], [3.666, 5.82, 21.195], [7.976, 4.568, 16.446], [0.948, 2.325, 21.386], [6.526, 7.576, 23.195], [6.351, 4.172, 15.356], [9.832, 7.815, 10.622], [4.878, 7.583, 15.114], [10.47, 7.372, 15.213], [8.299, 9.18, 14.906], [7.117, 5.529, 11.368], [0.435, 5.912, 18.712], [1.67, 6.329, 16.81], [4.639, 9.164, 17.265], [1.808, 4.956, 14.654], [2.527, 7.401, 14.663], [8.661, 2.557, 14.339], [3.739, 8.108, 14.503], [3.738, 9.278, 13.856], [4.878, 7.464, 19.341], [4.068, 1.297, 12.344], [4.724, 1.867, 13.433], [9.109, 3.545, 15.216], [3.463, 8.946, 11.542], [10.142, 10.888, 19.53], [3.025, 9.536, 12.674]]}, "notes_on_the_results": {"known_limit": "Where our DFT code holds a lanthanide's 4f shell in the core, it uses pslibrary's PAW files with an added f projector. That projector was set by agreement with VASP, so a repeat in VASP isn't wholly independent. "}, "run_times": ["melt and quench of 2 cells with the learned potential PET-MAD, 64 runs (164 atoms): 3,337 to 7,454 s each on 4 vCPUs (AMD EPYC).", "r²SCAN relaxation in our DFT code, 128 runs (164 atoms): 127 to 736 s each on 16 vCPUs (AMD EPYC, Intel Xeon).", "HSE06 single point in our DFT code, 4 runs (164 atoms): 388 to 731 s each on 16 vCPUs (AMD EPYC, Intel Xeon)."]}